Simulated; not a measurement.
{"formula": "RbCu2VS4", "space_group": "Ama2", "property": "an insulator's quasiparticle gap, as photoemission measures it", "method": {"name": "G₀W₀, starting from the crystal as relaxed in r²SCAN", "program": "dft", "settings": {"start": "r²SCAN"}, "as_run": ["G₀W₀ from r²SCAN, by the DFT code, on the structure that r²SCAN relaxed in the DFT code, with the screening's full dependence on frequency and without spin–orbit coupling or phonons."], "by_quantity": ["band gap, least direct gap: G₀W₀ from r²SCAN"], "in_general": "One step of many-body perturbation theory corrects a starting functional's band edges for screened exchange and correlation. Excitons, phonons and spin–orbit coupling, which usually lower absorption edges, are left out. Started from r²SCAN it averaged 0.1 eV above 24 simple solids' measured gaps, and started from HSE06 0.3, scattering by 0.2. Those tests extrapolated the basis, where this calculation takes the DFT code's correction for it, and their errors needn't hold where compact d or f levels form a band edge. The DFT code calculates the quasiparticle levels. Our own scripts extrapolate them in k-points, apply the DFT code's correction for the incomplete basis, interpolate the corrections onto the crystal's denser bands, and for heavy atoms may estimate spin–orbit coupling from its effect in r²SCAN."}, "notes": ["G₀W₀ from r²SCAN, by the DFT code, on the structure that r²SCAN relaxed in the DFT code, with the screening's full dependence on frequency and without spin–orbit coupling or phonons."], "caution": "Some of these results are doubtful; see the notes after them.", "structure": {"cell": {"a": 7.404, "b": 18.397, "c": 5.391}, "sites": [["Rb", "4b", 0.25, 0.1826, 0], ["Cu", "4a", 0, 0, 0.2629], ["Cu", "4b", 0.25, 0.396, 0.2464], ["V", "4b", 0.25, 0.3934, 0.7468], ["S", "4b", 0.25, 0.2991, 0.5096], ["S", "4b", 0.25, 0.4927, 0.5137], ["S", "8c", 0.0095, 0.3942, 0.9814]], "relaxed_in": "r²SCAN", "starting_structure": "a measured one from the Crystallography Open Database"}, "values": {"band_gap_by_G₀W₀_from_r²SCAN_in_eV": 2.17, "least_direct_gap_by_G₀W₀_from_r²SCAN_in_eV": 2.28, "excess_of_the_least_direct_gap_over_the_band_gap_by_G₀W₀_from_r²SCAN_in_eV": 0.11}, "notes_on_the_results": {"notes": ["Band gap by G₀W₀: 2.17 eV, indirect, from the zone-boundary point k = (0, 0.5, 0.5) to Γ. The least direct gap is 2.28 eV, at the zone-boundary point k = (0, 0.5, 0.5). Here k is in the reciprocal axes of the conventional cell.", "In r²SCAN, G₀W₀'s two edge states lie 1.28 eV apart. With bare exact exchange in place of r²SCAN's exchange and correlation they would lie 12.1 eV apart, so screening takes back 9.9 eV. The quasiparticles' weights Z are 0.70 at the top and 0.68 at the bottom.", "Convergence: 15 k-points, with the screening and the empty bands cut off at 100 eV, give an unconverged 2.36 eV between the final edge states. Extrapolating the mesh, from 6 and 15 points, changes that by −0.03 eV. The DFT code's own correction for the incomplete basis, taken from two further runs on that finer mesh, one without it and one with it and with the program's own choice of bands and screening cutoff, changes those states' separation by −0.17 eV. An edge lies between the mesh's points, where the correction is interpolated. The numerical error is about ±0.25 eV, mostly from the basis. That error's share from the basis isn't measured for this crystal, but is taken as 40% of the correction, and at least 0.25 eV.", "The compact d levels of Cu and V converge very slowly with the basis in GW, so where they form a band edge, the gap rests on the DFT code's correction for that basis, and may be off by a few tenths of an eV. But its accuracy isn't established for V, where the error may be larger. Spin–orbit coupling changes r²SCAN's gap by under 0.02 eV."], "on_the_method": {"caveats": ["The compact d levels of Cu and V converge very slowly with the basis in GW, so where they form a band edge, the gap rests on the DFT code's correction for that basis, and may be off by a few tenths of an eV. But its accuracy isn't established for V, where the error may be larger.", "An edge lies between the mesh's points, where the correction is interpolated. The numerical error is about ±0.25 eV, mostly from the basis. That error's share from the basis isn't measured for this crystal, but is taken as 40% of the correction, and at least 0.25 eV."], "uncertainty_of_the_calculation": {"band gap": "0.25 eV"}}}, "run_times": {"this_calculation": ["G₀W₀@r²SCAN quasiparticle energies with their ground state (16 atoms, 6 k-points, 918 bands, 100 eV screening cutoff): 74 s on 4 vCPUs (Intel Xeon).", "G₀W₀@r²SCAN quasiparticle energies with their ground state (16 atoms, 15 k-points, 918 bands, 100 eV screening cutoff): 63 s on 16 vCPUs (Intel Xeon).", "G₀W₀@r²SCAN quasiparticle energies without the basis correction, with their ground state (16 atoms, 15 k-points, 918 bands, 100 eV screening cutoff): 86 s on 4 vCPUs (Intel Xeon).", "G₀W₀@r²SCAN quasiparticle energies with the basis correction, with their ground state (16 atoms, 15 k-points, 556 bands, 101 eV screening cutoff): 82 s on 4 vCPUs (Intel Xeon).", "r²SCAN single point with band energies, 2 runs (16 atoms, 36 k-points): 16 s (bands at 1 k-point) and 17 s (bands at 5 k-points) on 4 vCPUs (Intel Xeon).", "r²SCAN+SOC single point with band energies (16 atoms, 36 k-points, with a search for the band edges over many further k-points): 44 s on 16 vCPUs (Intel Xeon).", "Together these used 47 vCPU-minutes."]}}